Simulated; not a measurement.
{"material": "amorphous SiO₂/largely crystalline HfO₂ with an oxide layer of 50% Lu and 50% Pa", "family": "dipole layers between amorphous silica and largely crystalline hafnia", "design": {"dopant": "Lu", "codopant": "Pa", "share": 50}, "added_cations_1e14_per_cm2": {"Lu": 3.63, "Pa": 3.63}, "method": "Learned potentials made this structure. NEP89 quenched the two films, and PET-MAD relaxed them, and then, with every mass set to 25 u, melted the middle of the stack at 5000 K, held it at 3200 K for 4.5 ps, cooled it to 1400 K in 9 ps and then to 100 K, and relaxed it. r²SCAN at 500 eV (PAW, Γ point, dipole correction) then relaxed it for up to 12 steps, towards 0.12 eV/Å. Atoms tagged 0 stayed where the potentials put them, and those tagged 2 moved as one body. The undoped stacks' and crystalline oxides' values were calculated beforehand in the DFT code, with the same PAW files. A threshold shift is the vacuum step of a blank, which is the same stack with a layer of HfO₂, less this stack's.", "check_against_measurements": "This method missed its check: for six elements, differences between mean shifts were 0.32 V off, where 0.25 was allowed and predicting no change gives 0.44. That supports a large change's direction, and not its size. The other quantities are unchecked. No measured shift was compared for Lu. No measured shift was compared for Pa.", "limits": "There is no silicon channel, gate metal or fixed charge, and the layer was put at the interface by hand. The potentials have no explicit long-range electrostatics. PET-MAD's energies favour large dipoles more than r²SCAN's do, so it probably exaggerates differences between layers. The slab's free faces can set its gap. The melt's height is fixed by an assumed volume for each oxide, which the added thickness mostly repeats.", "note": "This is one small glass. Its step scatters from glass to glass by 0.6 to 1.2 V, depending on the layer, so only the mean of many is a prediction. A state's shares are as the DFT code divides it among the atoms, and another division would give other shares.", "zero_of_the_shifts": "The blank only adds HfO₂ to HfO₂, which should shift nothing, yet its vacuum step lies 0.26 ± 0.05 V from that of the stack with no layer, for an unknown cause. So the zero of these shifts is unsure by about that much, and those from the blank were mostly more negative than the measured ones.", "threshold_shift_of_all_cells_V": {"mean": 0.011, "standard_error": 0.061, "cells": 128, "mean_from_the_stack_with_no_layer": 0.276}, "r2SCAN": {"vacuum_step_hafnia_less_silica_eV": -1.235, "slab_gap_eV": 2.696, "highest_filled_state_shares": {"Si": 0.01, "O": 0.86, "Hf": 0.03, "Pa": 0.07, "Lu": 0.03}, "lowest_empty_state_shares": {"Si": 0.0, "O": 0.11, "Hf": 0.0, "Pa": 0.88, "Lu": 0.0}, "threshold_shift_V": -0.682, "largest_force_left_eV_per_angstrom": 0.083, "dopants": {"Lu": {"effective_coordination_number": 5.88, "oxygen_bond_angstrom": 2.244, "share_of_its_oxygens_on_Si": 0.58, "share_of_its_oxygens_on_Hf": 0.26}, "Pa": {"effective_coordination_number": 4.71, "oxygen_bond_angstrom": 2.143, "share_of_its_oxygens_on_Si": 0.28, "share_of_its_oxygens_on_Hf": 0.44}}, "Si_O_Si_bridges": 43, "oxygens_on_one_Si": 10, "O_O_bonds": 0}, "structure_from_the_learned_potentials": {"cell_angstrom": [10.5, 10.5, 29.0], "elements": "Si Si O O Si O Si O O O O O Si O O O Si O O O O Si O O Si O O O O O Si O O O O O O Si O O Si O O O Si O O O O O O Si O Si O O O Si O Si Si O Si Si Si Si Si O Si O Si O O O O Hf O Hf O O Hf O O Hf Hf Hf O Hf Hf O Hf O O O O O O O O Hf Hf O O O Hf Hf O Hf O O O O O Hf O O Hf Hf O O O Hf O O O O O Hf O O O Hf Hf O O O O Hf Hf Hf O O O O O Pa O Pa O O O Lu O O Lu O O O Pa O Pa O Lu O O O O Lu", "tags": "111011001010100101001111001110011000111011100111001000000111101000000110222122221111121121111222212122212212221121122211112111211122212211212121111111111111111111111111", "positions_angstrom": [[10.387, 7.399, 11.309], [8.87, 5.288, 12.443], [9.532, 7.543, 9.91], [8.092, 8.083, 7.608], [0.27, 3.034, 8.865], [4.367, 2.604, 14.197], [3.524, 4.917, 7.634], [3.116, 3.634, 6.689], [9.499, 10.485, 10.808], [4.098, 6.416, 5.142], [3.875, 0.024, 13.192], [0.769, 2.7, 5.713], [0.567, 10.253, 11.25], [2.774, 8.664, 6.112], [2.64, 6.227, 7.275], [7.628, 1.533, 9.59], [5.498, 5.743, 5.774], [0.612, 4.494, 9.466], [1.29, 6.825, 5.186], [4.812, 10.078, 5.706], [3.747, 8.266, 10.001], [4.78, 3.445, 9.833], [10.205, 4.398, 12.049], [4.101, 0.281, 10.674], [6.309, 0.128, 5.9], [5.06, 5.32, 7.28], [4.329, 6.441, 11.899], [4.694, 3.103, 11.405], [3.587, 4.366, 9.168], [6.863, 2.955, 7.343], [2.055, 2.389, 6.669], [5.105, 2.099, 8.965], [1.681, 10.112, 10.034], [10.346, 6.828, 7.527], [1.585, 2.335, 8.227], [8.13, 5.674, 8.621], [2.074, 3.71, 11.579], [8.843, 1.462, 10.649], [6.116, 0.878, 12.513], [6.619, 6.899, 5.718], [1.01, 4.726, 11.041], [10.148, 2.236, 10.085], [6.124, 6.904, 10.034], [3.594, 10.123, 8.141], [2.75, 7.057, 5.881], [7.718, 5.132, 11.291], [6.149, 4.277, 9.623], [9.351, 6.825, 12.438], [6.418, 1.572, 5.141], [9.166, 7.465, 5.286], [8.471, 2.18, 12.061], [3.431, 10.082, 6.534], [10.021, 4.987, 5.776], [7.791, 7.989, 6.001], [2.642, 0.963, 6.171], [6.151, 4.342, 5.167], [6.517, 0.387, 7.485], [4.924, 7.59, 10.93], [0.503, 8.761, 11.873], [3.245, 9.796, 9.684], [4.979, 10.348, 12.008], [9.66, 3.036, 7.696], [7.032, 5.566, 9.855], [9.029, 7.041, 8.447], [10.364, 6.546, 5.916], [6.956, 3.012, 5.71], [6.589, 1.735, 8.37], [8.534, 3.008, 5.314], [9.867, 3.431, 6.121], [1.114, 6.346, 11.138], [4.376, 6.224, 13.545], [7.341, 9.453, 5.448], [5.937, 7.296, 23.853], [8.329, 9.045, 21.846], [3.129, 0.295, 23.801], [5.19, 0.244, 17.967], [5.608, 2.046, 22.042], [9.746, 0.292, 22.331], [5.936, 0.296, 23.853], [3.08, 9.047, 21.844], [5.529, 3.82, 18.604], [6.943, 2.463, 14.689], [4.187, 3.711, 20.219], [2.77, 2.108, 19.624], [0.092, 3.669, 17.902], [7.081, 9.045, 23.431], [9.342, 0.967, 14.745], [8.158, 2.29, 19.744], [4.495, 7.296, 22.326], [1.763, 7.186, 19.454], [2.859, 9.087, 19.726], [4.176, 0.32, 19.936], [6.656, 0.412, 16.428], [5.608, 5.545, 22.041], [3.079, 2.047, 21.844], [0.687, 0.292, 23.857], [3.079, 5.549, 21.844], [8.313, 6.814, 15.807], [8.377, 3.796, 23.805], [8.352, 5.515, 19.59], [1.833, 5.543, 23.431], [5.936, 3.797, 23.855], [0.358, 9.044, 22.043], [6.796, 5.639, 18.155], [7.082, 5.545, 23.432], [1.832, 2.043, 23.431], [8.282, 3.708, 17.794], [7.082, 2.045, 23.432], [0.687, 3.794, 23.859], [3.128, 3.795, 23.8], [6.526, 1.832, 18.618], [1.684, 3.956, 19.476], [8.329, 2.047, 21.847], [5.554, 7.332, 18.624], [6.555, 9.33, 18.746], [3.129, 7.296, 23.802], [9.745, 7.293, 22.332], [4.496, 3.796, 22.327], [1.63, 0.337, 20.21], [5.443, 4.043, 16.476], [8.331, 4.487, 13.711], [2.861, 5.527, 19.797], [0.357, 5.543, 22.045], [9.53, 7.258, 20.205], [6.964, 3.932, 20.092], [10.02, 5.65, 18.175], [0.356, 2.044, 22.046], [0.274, 0.228, 18.741], [4.062, 2.28, 18.022], [9.559, 9.029, 18.182], [0.689, 7.293, 23.856], [1.834, 9.042, 23.43], [9.745, 3.793, 22.332], [9.914, 3.244, 15.841], [8.378, 7.296, 23.806], [8.378, 0.294, 23.804], [4.121, 10.484, 16.23], [8.252, 8.848, 19.748], [4.496, 0.297, 22.328], [0.476, 7.483, 17.898], [5.607, 9.046, 22.041], [9.205, 0.289, 20.209], [8.329, 5.548, 21.846], [9.58, 3.73, 20.082], [3.246, 5.215, 14.203], [3.238, 3.673, 15.664], [4.136, 8.84, 18.178], [10.175, 2.447, 13.727], [1.723, 2.625, 14.308], [1.74, 4.315, 16.796], [5.78, 5.382, 13.829], [6.511, 3.19, 12.729], [1.582, 9.36, 18.133], [4.253, 5.534, 18.409], [3.534, 8.327, 16.052], [9.36, 1.597, 18.103], [5.568, 8.854, 11.735], [4.237, 7.654, 14.217], [6.887, 5.635, 15.837], [5.457, 7.219, 16.57], [8.066, 1.994, 16.369], [4.21, 7.365, 20.257], [5.36, 0.754, 14.672], [7.083, 7.175, 19.976], [1.315, 1.881, 18.139], [0.98, 0.932, 12.294], [1.678, 7.36, 16.429], [2.979, 2.063, 12.509]]}, "structure_after_r2SCAN": {"cell_angstrom": [10.5, 10.5, 29.0], "elements": "Si Si O O Si O Si O O O O O Si O O O Si O O O O Si O O Si O O O O O Si O O O O O O Si O O Si O O O Si O O O O O O Si O Si O O O Si O Si Si O Si Si Si Si Si O Si O Si O O O O Hf O Hf O O Hf O O Hf Hf Hf O Hf Hf O Hf O O O O O O O O Hf Hf O O O Hf Hf O Hf O O O O O Hf O O Hf Hf O O O Hf O O O O O Hf O O O Hf Hf O O O O Hf Hf Hf O O O O O Pa O Pa O O O Lu O O Lu O O O Pa O Pa O Lu O O O O Lu", "tags": "111011001010100101001111001110011000111011100111001000000111101000000110222122221111121121111222212122212212221121122211112111211122212211212121111111111111111111111111", "positions_angstrom": [[10.391, 7.362, 11.319], [8.822, 5.295, 12.422], [9.551, 7.518, 9.914], [8.092, 8.083, 7.608], [0.266, 3.019, 8.862], [4.473, 2.463, 14.042], [3.524, 4.917, 7.634], [3.116, 3.634, 6.689], [9.465, 10.443, 10.766], [4.098, 6.416, 5.142], [3.893, -0.142, 13.141], [0.769, 2.7, 5.713], [0.532, 10.195, 11.183], [2.774, 8.664, 6.112], [2.64, 6.227, 7.275], [7.623, 1.525, 9.579], [5.498, 5.743, 5.774], [0.614, 4.478, 9.461], [1.29, 6.825, 5.186], [4.812, 10.078, 5.706], [3.639, 8.177, 9.918], [4.781, 3.421, 9.797], [10.125, 4.384, 11.991], [3.996, 0.198, 10.656], [6.309, 0.128, 5.9], [5.06, 5.32, 7.28], [4.26, 6.271, 11.73], [4.655, 3.068, 11.359], [3.591, 4.364, 9.167], [6.863, 2.955, 7.343], [2.055, 2.389, 6.669], [5.087, 2.068, 8.94], [1.592, 10.034, 9.928], [10.346, 6.828, 7.527], [1.585, 2.335, 8.227], [8.13, 5.674, 8.621], [1.946, 3.587, 11.622], [8.833, 1.436, 10.633], [6.102, 0.738, 12.345], [6.619, 6.899, 5.718], [0.977, 4.686, 11.043], [10.147, 2.2, 10.069], [6.035, 6.836, 9.886], [3.594, 10.123, 8.141], [2.75, 7.057, 5.881], [7.676, 5.188, 11.273], [6.18, 4.204, 9.618], [9.347, 6.816, 12.452], [6.418, 1.572, 5.141], [9.166, 7.465, 5.286], [8.475, 2.165, 12.033], [3.431, 10.082, 6.534], [10.021, 4.987, 5.776], [7.791, 7.989, 6.001], [2.642, 0.963, 6.171], [6.151, 4.342, 5.167], [6.517, 0.387, 7.485], [4.83, 7.468, 10.802], [0.508, 8.732, 11.864], [3.165, 9.719, 9.635], [4.947, 10.197, 11.915], [9.66, 3.036, 7.696], [7.006, 5.54, 9.813], [9.029, 7.041, 8.447], [10.364, 6.546, 5.916], [6.956, 3.012, 5.71], [6.589, 1.735, 8.37], [8.534, 3.008, 5.314], [9.867, 3.431, 6.121], [1.117, 6.298, 11.176], [4.344, 6.046, 13.374], [7.341, 9.453, 5.448], [5.994, 7.073, 23.618], [8.387, 8.822, 21.611], [3.187, 0.072, 23.566], [5.284, 0.012, 17.765], [5.665, 1.823, 21.808], [9.804, 0.069, 22.097], [5.994, 0.073, 23.619], [3.137, 8.823, 21.609], [5.623, 3.617, 18.368], [7.02, 2.273, 14.573], [4.268, 3.489, 19.983], [2.856, 1.89, 19.394], [0.17, 3.462, 17.709], [7.138, 8.822, 23.196], [9.467, 0.883, 14.49], [8.226, 2.069, 19.522], [4.552, 7.072, 22.092], [1.826, 6.95, 19.189], [2.911, 8.839, 19.491], [4.242, 0.116, 19.687], [6.753, 0.171, 16.226], [5.665, 5.322, 21.806], [3.136, 1.824, 21.61], [0.745, 0.069, 23.622], [3.136, 5.326, 21.61], [8.439, 6.703, 15.794], [8.435, 3.573, 23.571], [8.416, 5.308, 19.372], [1.89, 5.32, 23.197], [5.994, 3.574, 23.62], [0.415, 8.821, 21.809], [6.876, 5.432, 17.939], [7.139, 5.322, 23.197], [1.89, 1.82, 23.197], [8.331, 3.464, 17.547], [7.139, 1.821, 23.197], [0.744, 3.57, 23.625], [3.185, 3.572, 23.565], [6.605, 1.602, 18.392], [1.75, 3.719, 19.299], [8.386, 1.823, 21.612], [5.615, 7.105, 18.412], [6.623, 9.103, 18.53], [3.186, 7.073, 23.568], [9.802, 7.07, 22.097], [4.553, 3.573, 22.093], [1.706, 0.097, 19.994], [5.521, 3.9, 16.269], [8.292, 4.51, 13.706], [2.918, 5.302, 19.564], [0.414, 5.32, 21.81], [9.595, 7.049, 19.969], [7.044, 3.717, 19.861], [10.092, 5.421, 17.98], [0.414, 1.821, 21.812], [0.364, 0.008, 18.533], [4.132, 2.123, 17.76], [9.619, 8.83, 17.955], [0.746, 7.07, 23.622], [1.891, 8.819, 23.196], [9.802, 3.57, 22.098], [10.01, 3.066, 15.646], [8.435, 7.073, 23.571], [8.436, 0.071, 23.569], [4.198, 10.293, 16.05], [8.322, 8.635, 19.52], [4.554, 0.074, 22.094], [0.5, 7.268, 17.64], [5.665, 8.823, 21.806], [9.276, 0.064, 19.982], [8.386, 5.324, 21.612], [9.642, 3.508, 19.851], [3.255, 5.033, 14.08], [3.366, 3.504, 15.561], [4.204, 8.613, 17.959], [10.341, 2.419, 13.582], [1.837, 2.45, 14.234], [1.827, 4.129, 16.662], [5.769, 5.243, 13.643], [6.471, 3.141, 12.707], [1.649, 9.13, 17.898], [4.322, 5.319, 18.188], [3.549, 8.164, 15.852], [9.461, 1.392, 17.898], [5.508, 8.71, 11.611], [4.218, 7.496, 14.008], [6.997, 5.535, 15.641], [5.534, 7.029, 16.344], [8.192, 1.717, 16.166], [4.266, 7.141, 20.027], [5.456, 0.588, 14.516], [7.142, 6.963, 19.763], [1.406, 1.652, 17.927], [0.997, 0.879, 12.198], [1.696, 7.158, 16.177], [3.042, 1.928, 12.403]]}, "run_times": ["melt and quench of 2 cells with the learned potential PET-MAD, 64 runs (168 atoms): 2,762 to 5,632 s each on 4 vCPUs (AMD EPYC, Intel Xeon).", "r²SCAN relaxation, 128 runs (168 atoms): 359 to 2,607 s each on 16 vCPUs (AMD EPYC, Intel Xeon).", "HSE06 single point, 4 runs (168 atoms): 468 to 1,078 s each on 16 vCPUs (AMD EPYC, Intel Xeon)."]}